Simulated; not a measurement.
{"film": "amorphous GeO₂", "guest": "Sb", "charge": "+1", "method": "Plane-wave PAW DFT in our DFT code, at Γ, in fixed periodic cells with one added atom of the guest. Many starts were proposed by a learned potential, and r²SCAN found every structure here, with a cutoff of 330 eV, coarse grids and a held total spin. Energies are single points at those structures, with a free spin and the program's search for lower electronic states, in r²SCAN, r²SCAN+rVV10 and PBEsol at 570 eV, and in HSE06 and DD-PBE0 at 510 eV. (The cutoffs are smooth, and the program's warnings quote their upper ends, 10% higher.) Another method may prefer another site, spin or path than r²SCAN's. DD-PBE0 is PBE0 with 1/ε∞ of exact exchange, here 0.4. A full shell with a wide gap was tested for a magnetic state only in r²SCAN. There is no spin–orbit coupling, and no thermal or zero-point term. A cell's highest filled and lowest empty Kohn–Sham levels are given where they lie at the guest, shifted for its images, which can put them outside the gap.", "cells": "The film is modelled by 6 periodic cells, with no surface, which were chosen from 11 for a low energy and a wide gap. First the learned potential PET-MAD-S 1.6 quenched them from the melt at a median rate of about 60 K/ps, with springs to keep hot anions from pairing. r²SCAN, in an earlier build of our DFT code, then aged each by keeping whichever of over 100 local disturbances lowered it, and r²SCAN+rVV10 relaxed it to zero stress. This record uses 2 of them.", "check_against_measurements": "This film and charge haven't been checked. In the method's main check, which it missed, singly charged ions' barriers in SiO₂ and As₂Se₃ were about a quarter too low. Six looser comparisons were from 56% too low to 31% too high, and four disputed or doubtful measurements were missed by factors of 2 to 9.", "known_errors": "Cells' barriers scatter by a median 21% of their mean. A missed chain leaves a barrier too high, and a missed site too low. Searched twice as hard from another seed, 11 barriers under 2.8 eV moved by a mean of 7% (37% at worst). Higher ones are usually too high: 11 moved by a mean of 12% (39% at worst), mostly downwards. The RPA, at r²SCAN's structures, differed from 113 full shells' barriers by a mean of 4%, and VASP's r²SCAN from 14 barriers by 1%. In cells four times as large, 9 barriers at charge +1 moved by a mean of 1.4%, and 3 other saddles weren't found again. Real films have rarer and deeper traps, and other defects, than a few small cells do.", "film_alone": {"atoms_in_a_cell": {"Ge": 36, "O": 72}, "density_g_per_cm3": 3.45, "r²SCAN_permittivity_at_Γ_as_a_median_of_three_cells": {"static": 5.12, "optical": 2.5}, "gap_at_Γ_eV": {"r²SCAN": 4.08, "r²SCAN+rVV10": 4.04, "PBEsol": 3.39, "HSE06": 5.33, "DD-PBE0": 7.73}}, "definitions": "A cell's barrier is the highest top on the lowest chain of hops found that takes the guest from its lowest site to a site at least 10 Å away, and counts from the lowest site. The search, in r²SCAN, pulled the guest from the low sites in many directions, ran elastic bands between some of them, converged the saddles that mattered, and relaxed to both sides of each. The other methods were run only at the first site and r²SCAN's one or two highest tops, so they can miss their own highest. It's that atom's own barrier, with no field and no other defect. The charge is the whole cell's, and the barrier has no correction for its images. The film's strain energy is that of its atoms as they stand, with the guest taken away, over the untouched film. Its lasting change compares the last site with the first, each emptied and relaxed. Two of the film's atoms count as bonded up to 0.33 Å over their covalent radii's sum, unless both are Si, Ge, B or P and they share two or more N, O or C neighbours. A bond is listed as broken or made only if their distance also changes by over 0.5 Å, and a metal's contacts with metals, Si or Ge aren't listed.", "this_charge's_mean_energy_over_the_stablest_at_mid-gap_eV": {"r²SCAN": 0.0, "HSE06": 0.0}, "mean_barrier_eV": {"r²SCAN": 4.06, "r²SCAN+rVV10": 3.97, "PBEsol": 3.67, "HSE06": 4.39, "DD-PBE0": 4.73}, "methods_spread_percent_of_r²SCAN's": 26, "methods_agree_on_the_cells'_order": true, "rates": {"about": "log₁₀ of the rate a second of such a move, from each method's mean barrier, with an assumed prefactor of 10¹³ a second, no field, and the film and the charge unchanged. An error of 0.2 eV is 1.5 powers of ten at 400 °C.", "100 °C": {"r²SCAN": -41.8, "r²SCAN+rVV10": -40.6, "PBEsol": -36.6, "HSE06": -46.3, "DD-PBE0": -50.9, "r²SCAN's_slowest_and_fastest_cells": [-45.4, -38.3]}, "400 °C": {"r²SCAN": -17.4, "r²SCAN+rVV10": -16.7, "PBEsol": -14.5, "HSE06": -19.9, "DD-PBE0": -22.4, "r²SCAN's_slowest_and_fastest_cells": [-19.4, -15.4]}}, "by_cell": {"cell 1": {"search": "8 paths that a learned potential proposed, 805 pulls (355 of them drawing together atoms of the film that had lost a bond) and 20 bands met 443 sites and 69 converged saddles, in 42,038 force calls, of which the last 15,015 gained little or nothing.", "barrier_eV": {"r²SCAN": 4.33, "r²SCAN+rVV10": 4.16, "PBEsol": 3.88, "HSE06": 4.79, "DD-PBE0": 5.03}, "r²SCAN": {"lowest_site": {"film's_bonds_changed": {"broken": {"Ge–O": 3}, "made": {"Ge–O": 1}}, "neighbours_Å": "O 1.93, O 2.00, O 2.05", "guest's_Bader_charge_e": 2.03, "cell's_moment_μB": 0, "highest_filled_level": {"over_the_film's_valence_edge_eV": -0.31, "share_on_the_guest": 0.13}, "film's_strain_energy_eV": 5.56, "atoms_within_3.6_Å_of_the_guest_xyz": "O -0.03 0.22 -1.92; O -0.17 1.96 0.33; O -2.04 0.04 0.19; O -1.34 -1.92 1.93; O -1.14 -2.62 -1.34; Ge 0.91 3.03 -0.57; Ge -2.76 -1.31 1.14; Ge -2.81 1.97 -0.19; Ge 0.26 1.49 -3.09; O 2.52 2.35 -0.50"}, "highest_top": {"distance_from_the_lowest_site_Å": 9.1, "film's_bonds_changed_since_then": {"broken": {"Ge–O": 6}, "made": {"Ge–O": 7}}, "neighbours_Å": "O 1.87, O 2.07, O 2.48", "guest's_Bader_charge_e": 1.96, "cell's_moment_μB": 0, "lowest_empty_level": {"over_the_film's_valence_edge_eV": 2.84, "share_on_the_guest": 0.46}, "film's_strain_energy_eV": 7.67, "atoms_within_3.6_Å_of_the_guest_xyz": "O -0.81 -0.24 1.67; O -1.31 1.60 0.11; O 2.11 1.29 0.20; O -1.92 0.62 -2.31; Ge -2.00 1.38 1.92; O 1.19 -1.07 2.86; Ge -2.50 1.96 -1.29; Ge 1.77 3.10 0.12; O -0.66 1.94 2.94"}, "hops": [{"top_eV": 2.13, "neighbours_at_the_top_Å": "O 1.94, O 1.97, O 2.21", "next_site_eV": 0.54, "neighbours_there_Å": "O 1.96, O 1.97, O 2.07", "guest_moves_Å": 2.5, "film's_largest_move_Å": 2.7, "lesser_sites_passed": 2}, {"top_eV": 1.88, "neighbours_at_the_top_Å": "O 2.09, O 2.12, O 2.13, O 2.14", "next_site_eV": 0.19, "neighbours_there_Å": "O 1.91, O 2.05, O 2.09", "guest_moves_Å": 1.2, "film's_largest_move_Å": 3.3}, {"top_eV": 2.25, "top_is": "the highest point of a pull or a band, as no saddle converged", "neighbours_at_the_top_Å": "O 1.89, O 2.14, O 2.15", "next_site_eV": 0.2, "neighbours_there_Å": "O 1.91, O 2.05, O 2.09", "guest_moves_Å": 0.0, "film's_largest_move_Å": 0.4, "lesser_sites_passed": 1}, {"top_eV": 3.91, "top_is": "the highest point of a pull or a band, as no saddle converged", "neighbours_at_the_top_Å": "O 1.92, O 2.04, O 2.43, O 2.58", "next_site_eV": 1.24, "neighbours_there_Å": "O 1.93, O 1.95, O 2.29, O 2.50", "guest_moves_Å": 7.0, "film's_largest_move_Å": 3.5, "lesser_sites_passed": 7}, {"top_eV": 3.25, "neighbours_at_the_top_Å": "O 1.89, O 2.25, O 2.40", "next_site_eV": 1.19, "neighbours_there_Å": "O 1.93, O 1.93, O 2.26", "guest_moves_Å": 3.4, "film's_largest_move_Å": 1.6, "lesser_sites_passed": 3}, {"top_eV": 4.33, "neighbours_at_the_top_Å": "O 1.87, O 2.07, O 2.48", "next_site_eV": 3.35, "neighbours_there_Å": "O 1.93, O 2.07, O 2.16", "guest_moves_Å": 4.0, "film's_largest_move_Å": 3.1, "lesser_sites_passed": 8}], "film's_bonds_changed_at_the_end": {"broken": {"Ge–O": 8}, "made": {"Ge–O": 9}}, "lasting_change_in_the_film_eV": 1.89}}, "cell 2": {"search": "5 paths that a learned potential proposed, 286 pulls (108 of them drawing together atoms of the film that had lost a bond) and 8 bands met 188 sites and 34 converged saddles, in 15,263 force calls, of which the last 7,613 gained little or nothing.", "barrier_eV": {"r²SCAN": 3.8, "r²SCAN+rVV10": 3.78, "PBEsol": 3.47, "HSE06": 3.99, "DD-PBE0": 4.43}, "r²SCAN": {"lowest_site": {"film's_bonds_changed": {"broken": {"Ge–O": 1}}, "neighbours_Å": "O 1.94, O 2.04, O 2.08", "guest's_Bader_charge_e": 2.03, "cell's_moment_μB": 0, "highest_filled_level": {"over_the_film's_valence_edge_eV": 0.05, "share_on_the_guest": 0.04}, "film's_strain_energy_eV": 5.99, "atoms_within_3.6_Å_of_the_guest_xyz": "O 0.59 1.58 0.95; O 0.76 -1.28 1.39; O -1.55 -0.27 1.36; O 2.65 -0.77 -0.23; O -2.46 1.99 0.20; Ge -2.40 1.25 1.77; Ge 2.47 -1.75 1.23; Ge -0.69 -1.49 2.87; Ge 0.84 3.29 0.57; O 1.89 -0.72 -2.86"}, "highest_top": {"distance_from_the_lowest_site_Å": 4.9, "film's_bonds_changed_since_then": {"broken": {"Ge–O": 1}, "made": {"Ge–O": 2}}, "neighbours_Å": "O 2.03, O 2.06, O 2.10", "guest's_Bader_charge_e": 2.03, "cell's_moment_μB": 0, "highest_filled_level": {"over_the_film's_valence_edge_eV": 0.73, "share_on_the_guest": 0.01}, "lowest_empty_level": {"over_the_film's_valence_edge_eV": 2.19, "share_on_the_guest": 0.67}, "film's_strain_energy_eV": 8.09, "atoms_within_3.6_Å_of_the_guest_xyz": "O -0.13 0.21 -2.02; O 1.08 1.00 1.43; O 2.00 -0.12 -0.62; O 1.10 2.25 -1.30; Ge 2.74 0.89 0.84; Ge 1.86 0.86 -2.26; O -2.06 -1.67 -1.83; Ge -1.24 -0.76 -3.07; O -0.39 3.18 1.34"}, "hops": [{"top_eV": 2.4, "neighbours_at_the_top_Å": "O 1.96, O 2.01, O 2.05", "next_site_eV": 0.99, "neighbours_there_Å": "O 1.92, O 2.03, O 2.06", "guest_moves_Å": 2.8, "film's_largest_move_Å": 2.0, "lesser_sites_passed": 2}, {"top_eV": 3.8, "neighbours_at_the_top_Å": "O 2.03, O 2.06, O 2.10", "next_site_eV": 1.02, "neighbours_there_Å": "O 1.97, O 1.97, O 2.07", "guest_moves_Å": 3.8, "film's_largest_move_Å": 3.2, "lesser_sites_passed": 3}, {"top_eV": 3.12, "neighbours_at_the_top_Å": "O 1.92, O 2.02, O 2.35, O 2.62", "next_site_eV": 1.34, "neighbours_there_Å": "O 1.94, O 2.01, O 2.05", "guest_moves_Å": 0.1, "film's_largest_move_Å": 2.1, "lesser_sites_passed": 2}, {"top_eV": 2.91, "neighbours_at_the_top_Å": "O 1.90, Ge 2.52", "next_site_eV": 1.93, "neighbours_there_Å": "O 1.91, O 2.32, Ge 2.72", "guest_moves_Å": 2.4, "film's_largest_move_Å": 2.3, "lesser_sites_passed": 4}, {"top_eV": 3.4, "neighbours_at_the_top_Å": "O 1.92, O 2.08, O 2.41", "next_site_eV": 0.66, "neighbours_there_Å": "O 1.94, O 2.05, O 2.07", "guest_moves_Å": 2.7, "film's_largest_move_Å": 1.9, "lesser_sites_passed": 4}, {"top_eV": 3.77, "neighbours_at_the_top_Å": "O 1.94, O 1.99, O 2.37", "next_site_eV": 1.44, "neighbours_there_Å": "O 1.98, O 2.03, O 2.06", "guest_moves_Å": 2.1, "film's_largest_move_Å": 1.4, "lesser_sites_passed": 1}], "film's_bonds_changed_at_the_end": {"broken": {"Ge–O": 2}, "made": {"Ge–O": 2}}, "lasting_change_in_the_film_eV": 2.92}}}, "doubts": ["Some of these results are doubtful; see the notes after them."], "notes_on_the_results": {"doubts": ["In cell 1 the guest leaves the film damaged, so a lower way probably exists, which may be a collective one.", "In cell 2 the guest leaves the film damaged, so a lower way probably exists, which may be a collective one."]}, "run_times": ["further relaxations at one charge, in r²SCAN at the searches' cutoff, in our DFT code, 2 runs (109 atoms): 86 to 89 s each on one H100.", "a stretch of the search for hops, in r²SCAN at the searches' cutoff, in our DFT code, 5 runs (109 atoms): 532 to 3,156 s each on one H100.", "searches for saddles and their ends with a learned potential, and not DFT, 4 runs (109 atoms): 641 to 748 s each on one shared H100.", "saddles from proposed paths, in r²SCAN at the searches' cutoff, in our DFT code, 2 runs (109 atoms): 119 to 206 s each on one H100.", "bands that could complete a lower chain, in r²SCAN at the searches' cutoff, in our DFT code (109 atoms): 46 s on one H100.", "single points in r²SCAN, with the search for lower states, in our DFT code, 8 runs (108 to 109 atoms): 69 to 1,273 s each on 8 vCPUs (AMD EPYC 9755).", "single points in r²SCAN, then r²SCAN+rVV10, then PBEsol, with the search for lower states, in our DFT code, 5 runs (109 atoms): 163 to 240 s each on 8 vCPUs (AMD EPYC 9755).", "single points in HSE06, then DD-PBE0, with the search for lower states, in our DFT code, 5 runs (109 atoms): 30 to 46 s each on one H100.", "relaxations of the film with the guest taken out, in r²SCAN at the searches' cutoff, in our DFT code, 2 runs (108 atoms): 467 to 558 s each on 4 vCPUs (AMD EPYC 9755)."]}